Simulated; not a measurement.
{"formula": "BaZnSe2", "space_group": "Pnma", "property": "infrared spectrum", "method": {"name": "r²SCAN+rVV10, from the harmonic vibrations at Γ and the Born charges, with the response to a field in r²SCAN", "program": "dft", "known_error": "In our tests of r²SCAN on 200 measured infrared and Raman lines of 41 crystals, half of the frequencies were within 1.6% and nine in ten within 7%, soft ones worst, but no intensity was compared with a measurement."}, "notes": ["By symmetry, the optical modes are 8Ag + 4B1g + 8B2g + 4B3g, seen in Raman spectra alone; 7B1u + 3B2u + 7B3u, seen in infrared spectra alone; and 4Au, seen in neither.", "Only a few kinds of bond are examined in naming a mode's motion, so it may also stretch others.", "The lines are at their harmonic, transverse frequencies. Stability away from Γ wasn't calculated. Intensities are areas, averaged over directions and for a mole of the formula as it's written. A relative one has the largest as 100, and is null where symmetry forbids the line. Brackets give the direction of the field that is absorbed. Only the main shares of the kinetic energy are given.", "The remaining notes are on the crystal's structure and ground state.", "The gap in r²SCAN+rVV10 is typically 20 to 30% too narrow, by our tests."], "values": {"infrared_active_lines": 17, "strongest_line_cm-1": 121, "its_intensity_km_per_mol": 209, "total_intensity_km_per_mol": 724, "highest_polar_longitudinal_frequency_cm-1": 264, "lines": [{"frequency_cm-1": 36, "symmetry": "Ag", "relative_intensity": null, "raman_active": true, "kinetic_energy": "Ba 65%, Se 33%"}, {"frequency_cm-1": 42, "symmetry": "Au", "relative_intensity": null, "raman_active": false, "kinetic_energy": "Zn 52%, Se 40%"}, {"frequency_cm-1": 44, "symmetry": "B1g", "relative_intensity": null, "raman_active": true, "kinetic_energy": "Ba 66%, Se 34%"}, {"frequency_cm-1": 44, "symmetry": "B1u (∥ c)", "relative_intensity": 0, "raman_active": false, "kinetic_energy": "Se 54%, Zn 31%"}, {"frequency_cm-1": 57, "symmetry": "B3u (∥ a)", "relative_intensity": 6, "raman_active": false, "kinetic_energy": "Se 54%, Zn 31%"}, {"frequency_cm-1": 57, "symmetry": "Ag", "relative_intensity": null, "raman_active": true, "kinetic_energy": "Se 37%, Zn 35%, Ba 28%"}, {"frequency_cm-1": 63, "symmetry": "B2u (∥ b)", "relative_intensity": 0, "raman_active": false, "kinetic_energy": "Zn 49%, Ba 26%, Se 25%"}, {"frequency_cm-1": 69, "symmetry": "B2g", "relative_intensity": null, "raman_active": true, "kinetic_energy": "Ba 56%, Se 26%, Zn 18%"}, {"frequency_cm-1": 73, "symmetry": "B3g", "relative_intensity": null, "raman_active": true, "kinetic_energy": "Zn 50%, Se 30%, Ba 19%"}, {"frequency_cm-1": 73, "symmetry": "B3u (∥ a)", "relative_intensity": 5, "raman_active": false, "kinetic_energy": "Ba 43%, Se 41%, Zn 16%"}, {"frequency_cm-1": 76, "symmetry": "B1g", "relative_intensity": null, "raman_active": true, "kinetic_energy": "Zn 69%, Se 31%"}, {"frequency_cm-1": 77, "symmetry": "B2g", "relative_intensity": null, "raman_active": true, "kinetic_energy": "Ba 41%, Se 33%, Zn 26%"}, {"frequency_cm-1": 83, "symmetry": "Au", "relative_intensity": null, "raman_active": false, "kinetic_energy": "Ba 86%"}, {"frequency_cm-1": 84, "symmetry": "B3g", "relative_intensity": null, "raman_active": true, "kinetic_energy": "Ba 77%, Zn 16%"}, {"frequency_cm-1": 84, "symmetry": "B2g", "relative_intensity": null, "raman_active": true, "kinetic_energy": "Zn 41%, Se 32%, Ba 26%"}, {"frequency_cm-1": 86, "symmetry": "Ag", "relative_intensity": null, "raman_active": true, "kinetic_energy": "Zn 45%, Se 39%, Ba 17%"}, {"frequency_cm-1": 89, "symmetry": "B1u (∥ c)", "relative_intensity": 14, "raman_active": false, "kinetic_energy": "Ba 47%, Se 34%, Zn 19%"}, {"frequency_cm-1": 89, "symmetry": "B3u (∥ a)", "relative_intensity": 3, "raman_active": false, "kinetic_energy": "Ba 64%, Se 26%"}, {"frequency_cm-1": 101, "symmetry": "B1u (∥ c)", "relative_intensity": 7, "raman_active": false, "kinetic_energy": "Ba 77%, Se 22%"}, {"frequency_cm-1": 108, "symmetry": "Au", "relative_intensity": null, "raman_active": false, "kinetic_energy": "Se 86%"}, {"frequency_cm-1": 109, "symmetry": "B3g", "relative_intensity": null, "raman_active": true, "kinetic_energy": "Se 88%"}, {"frequency_cm-1": 112, "symmetry": "Ag", "relative_intensity": null, "raman_active": true, "kinetic_energy": "Ba 68%, Se 24%"}, {"frequency_cm-1": 112, "symmetry": "B2g", "relative_intensity": null, "raman_active": true, "kinetic_energy": "Ba 56%, Se 29%, Zn 15%"}, {"frequency_cm-1": 121, "symmetry": "B2u (∥ b)", "relative_intensity": 100, "raman_active": false, "kinetic_energy": "Se 63%, Zn 32%", "motion": "stretches Zn–Se"}, {"frequency_cm-1": 123, "symmetry": "Au", "relative_intensity": null, "raman_active": false, "kinetic_energy": "Se 72%, Zn 26%", "motion": "stretches Zn–Se"}, {"frequency_cm-1": 125, "symmetry": "B1g", "relative_intensity": null, "raman_active": true, "kinetic_energy": "Se 63%, Zn 22%", "motion": "stretches Zn–Se"}, {"frequency_cm-1": 128, "symmetry": "Ag", "relative_intensity": null, "raman_active": true, "kinetic_energy": "Se 62%, Zn 30%"}, {"frequency_cm-1": 131, "symmetry": "B2u (∥ b)", "relative_intensity": 36, "raman_active": false, "kinetic_energy": "Se 68%, Ba 32%"}, {"frequency_cm-1": 134, "symmetry": "B3u (∥ a)", "relative_intensity": 44, "raman_active": false, "kinetic_energy": "Se 70%, Ba 29%"}, {"frequency_cm-1": 134, "symmetry": "B2g", "relative_intensity": null, "raman_active": true, "kinetic_energy": "Se 68%, Zn 32%", "motion": "stretches Zn–Se"}, {"frequency_cm-1": 134, "symmetry": "B3g", "relative_intensity": null, "raman_active": true, "kinetic_energy": "Se 75%, Zn 22%", "motion": "stretches Zn–Se"}, {"frequency_cm-1": 139, "symmetry": "B1g", "relative_intensity": null, "raman_active": true, "kinetic_energy": "Se 72%, Ba 19%", "motion": "stretches Zn–Se"}, {"frequency_cm-1": 143, "symmetry": "Ag", "relative_intensity": null, "raman_active": true, "kinetic_energy": "Se 73%"}, {"frequency_cm-1": 146, "symmetry": "B1u (∥ c)", "relative_intensity": 23, "raman_active": false, "kinetic_energy": "Se 79%, Ba 16%"}, {"frequency_cm-1": 157, "symmetry": "B2g", "relative_intensity": null, "raman_active": true, "kinetic_energy": "Se 82%"}, {"frequency_cm-1": 158, "symmetry": "B1u (∥ c)", "relative_intensity": 0, "raman_active": false, "kinetic_energy": "Se 84%"}, {"frequency_cm-1": 162, "symmetry": "B3u (∥ a)", "relative_intensity": 2, "raman_active": false, "kinetic_energy": "Se 85%"}, {"frequency_cm-1": 175, "symmetry": "Ag", "relative_intensity": null, "raman_active": true, "kinetic_energy": "Se 94%", "motion": "stretches Zn–Se"}, {"frequency_cm-1": 177, "symmetry": "B2g", "relative_intensity": null, "raman_active": true, "kinetic_energy": "Se 88%", "motion": "stretches Zn–Se"}, {"frequency_cm-1": 179, "symmetry": "B3u (∥ a)", "relative_intensity": 39, "raman_active": false, "kinetic_energy": "Zn 61%, Se 38%", "motion": "stretches Zn–Se"}, {"frequency_cm-1": 179, "symmetry": "B1u (∥ c)", "relative_intensity": 4, "raman_active": false, "kinetic_energy": "Zn 57%, Se 40%", "motion": "stretches Zn–Se"}, {"frequency_cm-1": 241, "symmetry": "B1u (∥ c)", "relative_intensity": 56, "raman_active": false, "kinetic_energy": "Zn 56%, Se 44%", "motion": "stretches Zn–Se"}, {"frequency_cm-1": 255, "symmetry": "B3u (∥ a)", "relative_intensity": 6, "raman_active": false, "kinetic_energy": "Zn 57%, Se 42%", "motion": "stretches Zn–Se"}, {"frequency_cm-1": 258, "symmetry": "Ag", "relative_intensity": null, "raman_active": true, "kinetic_energy": "Zn 62%, Se 38%", "motion": "stretches Zn–Se"}, {"frequency_cm-1": 267, "symmetry": "B2g", "relative_intensity": null, "raman_active": true, "kinetic_energy": "Zn 56%, Se 42%", "motion": "stretches Zn–Se"}]}, "structure": {"cell": {"a": 7.191, "b": 4.206, "c": 15.316}, "sites": [["Ba", "4c", 0.0472, 0.25, 0.1557], ["Zn", "4c", 0.3903, 0.25, 0.9366], ["Se", "4c", 0.2246, 0.25, 0.5193], ["Se", "4c", 0.272, 0.25, 0.7935]], "relaxed_in": "r²SCAN+rVV10", "starting_structure": "a calculated one from the Alexandria database"}, "ground_state": {"method": "r²SCAN+rVV10", "program": "dft", "energy_above_hull_meV_per_atom": 67, "magnetic_order": "none"}, "notes_on_the_results": {"notes": ["The Born charges, as means over directions and each element's atoms, are 2.65 for Ba, 1.94 for Zn and −2.29 for Se. A line's dipole needn't follow from the mean Born charges, since their principal values run from 1.33 to 2.25 for Zn and from −2.82 to −1.86 for Se."]}, "run_times": {"this_property": ["r²SCAN+rVV10 finite-difference Γ-point phonons with their ground state (16 atoms, 30 k-points): 2.5 min on 16 vCPUs (Intel Xeon).", "r²SCAN DFPT permittivity and Born charges with their ground state (16 atoms, 30 k-points, further k-points of its own for the field's response): 2.1 min on 16 vCPUs (Intel Xeon).", "Together these used 73 vCPU-minutes."]}}